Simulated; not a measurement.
{"formula": "Tb3Mn3Ga2Si", "space_group": "P-62m", "property": "surface energy and work function", "of": {"face": "(1 0 -1 0)", "terminations": ["Tb, with Ga at 0.47 Å and Mn at 1.10 Å beneath it as cut", "Tb, with Ga at 0.49 Å and Mn at 1.14 Å beneath it as cut"]}, "method": {"name": "r²SCAN on a slab", "program": "our DFT code", "known_error": "In our r²SCAN tests on four faces of Fe and Ni, work functions were 0.25 to 1.0 eV too low, and Fe's mean surface energy matched measurement; other magnets' are untested."}, "notes": ["The slab was started in the crystal's magnetic order, and no other was tried at the face.", "The surface stress is rough: in our test on one face of a metal, it went from 0.8 to 1.9 N/m with the mesh and the thickness.", "The moments are sizes, for each element's outermost atoms, however deep those lie. Each is within a sphere whose radius is about 0.4 of its atom's shortest bond, so a change in that bond at the face changes the value by that alone.", "The cut breaks 13.5 Tb–Ga (2.98 to 2.99 Å), 13.5 Tb–Mn (3.25 to 3.28 Å), 13.5 Tb–Tb (3.70 to 3.75 Å) and 6.7 Mn–Ga (2.77 to 2.80 Å) bonds per nm², for the two new faces together.", "The slab's two sides differ, so its energy and stress are their means, and any pair of numbers is in the order of the terminations.", "The slab is bare and stoichiometric. A learned potential (PET-OMat) chose its cut and starting positions, from which r²SCAN relaxed it, with its middle held. A reconstruction may have been missed, and no other thickness was tried.", "The remaining notes are on the crystal's structure and ground state.", "Tb is calculated as trivalent, with its 4f electrons held in the core, so their moment and levels are left out. Its PAW file is pslibrary's, regenerated with an added f projector that was set by agreement with VASP.", "r²SCAN can give a metal moments that are too large, or that the real one lacks, and can choose the wrong order.", "r²SCAN's large moments on Mn made several metals' volumes over 5% too large in our tests."], "caution": "The crystal's structure or ground state is in some doubt; see the notes after the results.", "values": {"mean_surface_energy_J_per_m2": 1.55, "work_function_eV": [3.19, 3.14], "mean_tensile_surface_stress_averaged_over_directions_N_per_m": 1.4, "outer_atoms_move_out_from_slab_middle_A": [{"Tb": -0.06}, {"Tb": -0.04}], "moment_within_spheres_of_topmost_atoms_μB": [{"Mn": 4.13}, {"Mn": 4.1}], "their_moment_within_spheres_in_the_crystal_μB": [{"Mn": 3.86}, {"Mn": 3.9}]}, "structure": {"cell": {"a": 7.107, "c": 4.157}, "sites": [["Tb", "3f", 0.4163, 0, 0], ["Mn", "3g", 0.7701, 0, 0.5], ["Ga", "2d", "1/3", "2/3", 0.5], ["Si", "1a", 0, 0, 0]], "relaxed_in": "r²SCAN", "starting_structure": "a calculated one from the Materials Project", "slab": {"atoms": 18, "thickness_A": 12.3, "surface_cell": {"a": 4.16, "b": 7.14, "gamma": 90.0}}}, "ground_state": {"method": "r²SCAN", "program": "our DFT code", "energy_above_hull_meV_per_atom": 30, "magnetic_order_without_4f_moments": "antiferromagnetic"}, "notes_on_the_results": {"notes": ["Another cut of this face gives 1.6 J/m², as the mean of its two sides.", "The remaining notes are on the crystal's structure and ground state.", "The crystal lies 30 meV per atom above another structure of this formula, one from the Materials Project in space group P-6.", "A non-collinear magnetic order, of which none was calculated, is likely to be lower.", "In its magnetic order, a distortion strains the crystal by up to 0.7% and shifts atoms by up to 0.03 Å, which is averaged out in the structure that is given."]}, "run_times": {"this_property": ["The learned potential PET-OMat, first guess at the structure, which DFT may not use (18 atoms): 7 s on 4 vCPUs (Intel Xeon).", "The learned potential PET-OMat, screening and relaxations of candidate slabs, 4 runs: from 41 s (at most 96 atoms, 1 face) to 2.7 min (at most 116 atoms, 2 faces) on 16 vCPUs (AMD EPYC), summing to 7.6 min.", "Our DFT code, r²SCAN relaxation in a fixed cell, 4 runs (spin-polarised, cell with vacuum): from 67 s (18 atoms, 54 k-points, 6 steps) to 5.3 min (36 atoms, 27 k-points, 10 steps) on 16 vCPUs (AMD EPYC), summing to 14 min.", "Our DFT code, r²SCAN single point, 8 runs (spin-polarised): from 1.7 min (18 atoms, 104 k-points, cell with vacuum) to 17 min (54 atoms, 40 k-points, cell with vacuum) on 16 vCPUs, summing to 45 min.", "Together these used 18 vCPU-hours.", "These runs were for 4 cuts of its faces together."]}}